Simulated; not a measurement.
{"series": "insertion in a surface bond, as the site's atoms change (reaction: SiH₂(g) + Cl* → SiH₂Cl*; crystal: Si; face: (001)-2×1; cover of the other sites: Cl)", "what_changes": "the site's atoms", "about": "These values are gathered from the members' own records, and the series may have further members that aren't given here. A pair of members is compared in the methods that have both. The methods disagree on it if two put it in opposite orders, each by more than any stated margin, and it's otherwise too close to tell if one is within that margin. Signs are counted likewise. A percentage is null where the mean size is within the margin. Agreement between methods doesn't show that they're right.", "quantities": [{"quantity": "the barrier from the lowest earlier minimum on the surface to the saddle, in eV", "methods_and_checks": ["Plane-wave PAW DFT on slabs in the DFT code, with no zero-point terms. A learned potential proposed the structures, r²SCAN+rVV10 converged them, and any other method is a single point on those. This sort of step hasn't been checked against measurements. Where 17 of our saddles' energies from the gas were set against experiments, mostly for small molecules on silicon and metals, r²SCAN+rVV10 was off by 0.38 eV on average (70% of their mean size), and too low in 16. On the same structures the error was 0.30 eV (55%) in rev-vdW-DF2, 0.28 eV (51%) in RPBE. RPBE has no dispersion term, so can put a state that dispersion binds, as it does a large adsorbed molecule, far too high. The methods' agreement is therefore also counted without it. A value “on a cluster” is a hybrid's on the slab, corrected to the named method on a cluster that is cut from it, and so isn't independent of that hybrid's."], "members": [{"member": "at a surface Ge atom next to Ge", "note": "Its own record lists a doubt.", "r²SCAN+rVV10": 0.02, "CCSD(T) on a cluster": 0.04, "HSE06-D3(BJ)": 0.03, "rev-vdW-DF2": 0.04, "RPBE": 0.03, "ωB97M-V": 0.03}, {"member": "at a surface Ge atom next to Si", "note": "Its own record lists a doubt.", "r²SCAN+rVV10": 0.83, "HSE06-D3(BJ)": 0.88, "rev-vdW-DF2": 0.85, "RPBE": 0.7, "ωB97M-V on a cluster": 0.96}, {"member": "at a surface Si atom", "note": "A path with no barrier was found."}], "agreement": {"margin": 0.03, "all methods but CCSD(T) on a cluster and RPBE and ωB97M-V on a cluster": {"on_each_member's_sign": {"agree": 1, "disagree": 0, "too_close_to_tell": 1}, "on_each_pair's_order": {"agree": 1, "disagree": 0}}, "all methods": {"on_each_member's_sign": {"agree": 1, "disagree": 0, "too_close_to_tell": 1}, "on_each_pair's_order": {"agree": 1, "disagree": 0}}, "HSE06-D3(BJ) against r²SCAN+rVV10": {"on_each_member's_sign": {"agree": 1, "disagree": 0, "too_close_to_tell": 1}, "on_each_pair's_order": {"agree": 1, "disagree": 0}, "mean_difference": 0.03, "mean_absolute_difference_as_percent_of_the_mean_size": 7.1, "mean_absolute_difference_in_changes_between_members_as_percent_of_their_mean_size": 4.9}, "rev-vdW-DF2 against r²SCAN+rVV10": {"on_each_member's_sign": {"agree": 1, "disagree": 0, "too_close_to_tell": 1}, "on_each_pair's_order": {"agree": 1, "disagree": 0}, "mean_difference": 0.02, "mean_absolute_difference_as_percent_of_the_mean_size": 4.7, "mean_absolute_difference_in_changes_between_members_as_percent_of_their_mean_size": 0.0}, "RPBE against r²SCAN+rVV10": {"on_each_member's_sign": {"agree": 1, "disagree": 0, "too_close_to_tell": 1}, "on_each_pair's_order": {"agree": 1, "disagree": 0}, "mean_difference": -0.06, "mean_absolute_difference_as_percent_of_the_mean_size": 16.5, "mean_absolute_difference_in_changes_between_members_as_percent_of_their_mean_size": 17.3}}}, {"quantity": "the largest rise on the whole way from the reactants to the products, any desorption included, in eV", "methods_and_checks": ["Plane-wave PAW DFT on slabs in the DFT code, with no zero-point terms. A learned potential proposed the structures, r²SCAN+rVV10 converged them, and any other method is a single point on those. This sort of step hasn't been checked against measurements. Where 17 of our saddles' energies from the gas were set against experiments, mostly for small molecules on silicon and metals, r²SCAN+rVV10 was off by 0.38 eV on average (70% of their mean size), and too low in 16. On the same structures the error was 0.30 eV (55%) in rev-vdW-DF2, 0.28 eV (51%) in RPBE. RPBE has no dispersion term, so can put a state that dispersion binds, as it does a large adsorbed molecule, far too high. The methods' agreement is therefore also counted without it. A value “on a cluster” is a hybrid's on the slab, corrected to the named method on a cluster that is cut from it, and so isn't independent of that hybrid's."], "members": [{"member": "at a surface Ge atom next to Ge", "note": "Its own record lists a doubt.", "r²SCAN+rVV10": 0.02, "CCSD(T) on a cluster": 0.04, "HSE06-D3(BJ)": 0.03, "rev-vdW-DF2": 0.04, "RPBE": 0.03, "ωB97M-V": 0.03}, {"member": "at a surface Ge atom next to Si", "note": "Its own record lists a doubt.", "r²SCAN+rVV10": 0.83, "HSE06-D3(BJ)": 0.88, "rev-vdW-DF2": 0.85, "RPBE": 0.7, "ωB97M-V on a cluster": 0.96}, {"member": "at a surface Si atom", "note": "No saddle was found. Its own record lists a doubt.", "r²SCAN+rVV10": 0.0}], "agreement": {"margin": 0.03, "all methods but CCSD(T) on a cluster and RPBE and ωB97M-V on a cluster": {"on_each_member's_sign": {"agree": 1, "disagree": 0, "too_close_to_tell": 1}, "on_each_pair's_order": {"agree": 1, "disagree": 0}}, "all methods": {"on_each_member's_sign": {"agree": 1, "disagree": 0, "too_close_to_tell": 1}, "on_each_pair's_order": {"agree": 1, "disagree": 0}}, "HSE06-D3(BJ) against r²SCAN+rVV10": {"on_each_member's_sign": {"agree": 1, "disagree": 0, "too_close_to_tell": 1}, "on_each_pair's_order": {"agree": 1, "disagree": 0}, "mean_difference": 0.03, "mean_absolute_difference_as_percent_of_the_mean_size": 7.1, "mean_absolute_difference_in_changes_between_members_as_percent_of_their_mean_size": 4.9}, "rev-vdW-DF2 against r²SCAN+rVV10": {"on_each_member's_sign": {"agree": 1, "disagree": 0, "too_close_to_tell": 1}, "on_each_pair's_order": {"agree": 1, "disagree": 0}, "mean_difference": 0.02, "mean_absolute_difference_as_percent_of_the_mean_size": 4.7, "mean_absolute_difference_in_changes_between_members_as_percent_of_their_mean_size": 0.0}, "RPBE against r²SCAN+rVV10": {"on_each_member's_sign": {"agree": 1, "disagree": 0, "too_close_to_tell": 1}, "on_each_pair's_order": {"agree": 1, "disagree": 0}, "mean_difference": -0.06, "mean_absolute_difference_as_percent_of_the_mean_size": 16.5, "mean_absolute_difference_in_changes_between_members_as_percent_of_their_mean_size": 17.3}}}, {"quantity": "the saddle's energy from the gas, in eV", "methods_and_checks": ["Plane-wave PAW DFT on slabs in the DFT code, with no zero-point terms. A learned potential proposed the structures, r²SCAN+rVV10 converged them, and any other method is a single point on those. This sort of step hasn't been checked against measurements. Where 17 of our saddles' energies from the gas were set against experiments, mostly for small molecules on silicon and metals, r²SCAN+rVV10 was off by 0.38 eV on average (70% of their mean size), and too low in 16. On the same structures the error was 0.30 eV (55%) in rev-vdW-DF2, 0.28 eV (51%) in RPBE. RPBE has no dispersion term, so can put a state that dispersion binds, as it does a large adsorbed molecule, far too high. The methods' agreement is therefore also counted without it. A value “on a cluster” is a hybrid's on the slab, corrected to the named method on a cluster that is cut from it, and so isn't independent of that hybrid's."], "members": [{"member": "at a surface Ge atom next to Ge", "note": "Its own record lists a doubt.", "r²SCAN+rVV10": -1.86, "CCSD(T) on a cluster": -1.55, "HSE06-D3(BJ)": -1.87, "rev-vdW-DF2": -1.75, "RPBE": -0.99, "ωB97M-V": -1.61}, {"member": "at a surface Ge atom next to Si", "note": "Its own record lists a doubt.", "r²SCAN+rVV10": -1.08, "HSE06-D3(BJ)": -1.09, "rev-vdW-DF2": -0.98, "RPBE": -0.4, "ωB97M-V on a cluster": -0.7}, {"member": "at a surface Si atom", "note": "A path with no barrier was found."}], "agreement": {"margin": 0.03, "all methods but CCSD(T) on a cluster and RPBE and ωB97M-V on a cluster": {"on_each_member's_sign": {"agree": 2, "disagree": 0}, "on_each_pair's_order": {"agree": 1, "disagree": 0}}, "all methods": {"on_each_member's_sign": {"agree": 2, "disagree": 0}, "on_each_pair's_order": {"agree": 1, "disagree": 0}}, "HSE06-D3(BJ) against r²SCAN+rVV10": {"on_each_member's_sign": {"agree": 2, "disagree": 0}, "on_each_pair's_order": {"agree": 1, "disagree": 0}, "mean_difference": -0.01, "mean_absolute_difference_as_percent_of_the_mean_size": 0.7, "mean_absolute_difference_in_changes_between_members_as_percent_of_their_mean_size": 0.0}, "rev-vdW-DF2 against r²SCAN+rVV10": {"on_each_member's_sign": {"agree": 2, "disagree": 0}, "on_each_pair's_order": {"agree": 1, "disagree": 0}, "mean_difference": 0.105, "mean_absolute_difference_as_percent_of_the_mean_size": 7.1, "mean_absolute_difference_in_changes_between_members_as_percent_of_their_mean_size": 1.3}, "RPBE against r²SCAN+rVV10": {"on_each_member's_sign": {"agree": 2, "disagree": 0}, "on_each_pair's_order": {"agree": 1, "disagree": 0}, "mean_difference": 0.775, "mean_absolute_difference_as_percent_of_the_mean_size": 52.7, "mean_absolute_difference_in_changes_between_members_as_percent_of_their_mean_size": 24.4}}}, {"quantity": "the adsorption energy, in eV", "methods_and_checks": ["Plane-wave PAW DFT on slabs in the DFT code, with no zero-point terms. A learned potential proposed the structures, r²SCAN+rVV10 converged them, and any other method is a single point on those. This sort of step hasn't been checked against measurements. Where 17 of our saddles' energies from the gas were set against experiments, mostly for small molecules on silicon and metals, r²SCAN+rVV10 was off by 0.38 eV on average (70% of their mean size), and too low in 16. On the same structures the error was 0.30 eV (55%) in rev-vdW-DF2, 0.28 eV (51%) in RPBE. RPBE has no dispersion term, so can put a state that dispersion binds, as it does a large adsorbed molecule, far too high. The methods' agreement is therefore also counted without it. A value “on a cluster” is a hybrid's on the slab, corrected to the named method on a cluster that is cut from it, and so isn't independent of that hybrid's."], "members": [{"member": "at a surface Ge atom next to Ge", "note": "Its own record lists a doubt.", "r²SCAN+rVV10": -1.88, "CCSD(T) on a cluster": -1.59, "HSE06-D3(BJ)": -1.9, "rev-vdW-DF2": -1.79, "RPBE": -1.02, "ωB97M-V": -1.64}, {"member": "at a surface Ge atom next to Si", "note": "Its own record lists a doubt.", "r²SCAN+rVV10": -1.92, "HSE06-D3(BJ)": -1.97, "rev-vdW-DF2": -1.83, "RPBE": -1.1, "ωB97M-V on a cluster": -1.66}], "agreement": {"margin": 0.03, "all methods but CCSD(T) on a cluster and RPBE and ωB97M-V on a cluster": {"on_each_member's_sign": {"agree": 2, "disagree": 0}, "on_each_pair's_order": {"agree": 1, "disagree": 0}}, "all methods": {"on_each_member's_sign": {"agree": 2, "disagree": 0}, "on_each_pair's_order": {"agree": 1, "disagree": 0}}, "HSE06-D3(BJ) against r²SCAN+rVV10": {"on_each_member's_sign": {"agree": 2, "disagree": 0}, "on_each_pair's_order": {"agree": 1, "disagree": 0}, "mean_difference": -0.035, "mean_absolute_difference_as_percent_of_the_mean_size": 1.8, "mean_absolute_difference_in_changes_between_members_as_percent_of_their_mean_size": 75.0}, "rev-vdW-DF2 against r²SCAN+rVV10": {"on_each_member's_sign": {"agree": 2, "disagree": 0}, "on_each_pair's_order": {"agree": 1, "disagree": 0}, "mean_difference": 0.09, "mean_absolute_difference_as_percent_of_the_mean_size": 4.7, "mean_absolute_difference_in_changes_between_members_as_percent_of_their_mean_size": 0.0}, "RPBE against r²SCAN+rVV10": {"on_each_member's_sign": {"agree": 2, "disagree": 0}, "on_each_pair's_order": {"agree": 1, "disagree": 0}, "mean_difference": 0.84, "mean_absolute_difference_as_percent_of_the_mean_size": 44.2, "mean_absolute_difference_in_changes_between_members_as_percent_of_their_mean_size": 100.0}}}, {"quantity": "the reaction energy, in eV", "methods_and_checks": ["Plane-wave PAW DFT on slabs in the DFT code, with no zero-point terms. A learned potential proposed the structures, r²SCAN+rVV10 converged them, and any other method is a single point on those. This sort of step hasn't been checked against measurements. Where 17 of our saddles' energies from the gas were set against experiments, mostly for small molecules on silicon and metals, r²SCAN+rVV10 was off by 0.38 eV on average (70% of their mean size), and too low in 16. On the same structures the error was 0.30 eV (55%) in rev-vdW-DF2, 0.28 eV (51%) in RPBE. RPBE has no dispersion term, so can put a state that dispersion binds, as it does a large adsorbed molecule, far too high. The methods' agreement is therefore also counted without it. A value “on a cluster” is a hybrid's on the slab, corrected to the named method on a cluster that is cut from it, and so isn't independent of that hybrid's."], "members": [{"member": "at a surface Ge atom next to Ge", "note": "Its own record lists a doubt.", "r²SCAN+rVV10": -3.32, "CCSD(T) on a cluster": -3.15, "HSE06-D3(BJ)": -3.33, "rev-vdW-DF2": -3.03, "RPBE": -2.63, "ωB97M-V": -3.09}, {"member": "at a surface Ge atom next to Si", "note": "Its own record lists a doubt.", "r²SCAN+rVV10": -3.29, "HSE06-D3(BJ)": -3.3, "rev-vdW-DF2": -3.0, "RPBE": -2.6, "ωB97M-V on a cluster": -3.06}, {"member": "at a surface Si atom", "note": "Its own record lists a doubt.", "r²SCAN+rVV10": -2.9, "CCSD(T) on a cluster": -2.69, "HSE06-D3(BJ)": -2.93, "rev-vdW-DF2": -2.63, "RPBE": -2.23, "ωB97M-V": -2.62}], "agreement": {"margin": 0.03, "all methods but CCSD(T) on a cluster and RPBE and ωB97M-V on a cluster": {"on_each_member's_sign": {"agree": 3, "disagree": 0}, "on_each_pair's_order": {"agree": 2, "disagree": 0, "too_close_to_tell": 1}}, "all methods": {"on_each_member's_sign": {"agree": 3, "disagree": 0}, "on_each_pair's_order": {"agree": 2, "disagree": 0, "too_close_to_tell": 1}}, "HSE06-D3(BJ) against r²SCAN+rVV10": {"on_each_member's_sign": {"agree": 3, "disagree": 0}, "on_each_pair's_order": {"agree": 2, "disagree": 0, "too_close_to_tell": 1}, "mean_difference": -0.0167, "mean_absolute_difference_as_percent_of_the_mean_size": 0.5, "mean_absolute_difference_in_changes_between_members_as_percent_of_their_mean_size": 4.8}, "rev-vdW-DF2 against r²SCAN+rVV10": {"on_each_member's_sign": {"agree": 3, "disagree": 0}, "on_each_pair's_order": {"agree": 2, "disagree": 0, "too_close_to_tell": 1}, "mean_difference": 0.283, "mean_absolute_difference_as_percent_of_the_mean_size": 8.9, "mean_absolute_difference_in_changes_between_members_as_percent_of_their_mean_size": 4.8}, "ωB97M-V against r²SCAN+rVV10": {"on_each_member's_sign": {"agree": 2, "disagree": 0}, "on_each_pair's_order": {"agree": 1, "disagree": 0}, "mean_difference": 0.255, "mean_absolute_difference_as_percent_of_the_mean_size": 8.2, "mean_absolute_difference_in_changes_between_members_as_percent_of_their_mean_size": 11.9}, "RPBE against r²SCAN+rVV10": {"on_each_member's_sign": {"agree": 3, "disagree": 0}, "on_each_pair's_order": {"agree": 2, "disagree": 0, "too_close_to_tell": 1}, "mean_difference": 0.683, "mean_absolute_difference_as_percent_of_the_mean_size": 21.6, "mean_absolute_difference_in_changes_between_members_as_percent_of_their_mean_size": 4.8}, "CCSD(T) on a cluster against r²SCAN+rVV10": {"on_each_member's_sign": {"agree": 2, "disagree": 0}, "on_each_pair's_order": {"agree": 1, "disagree": 0}, "mean_difference": 0.19, "mean_absolute_difference_as_percent_of_the_mean_size": 6.1, "mean_absolute_difference_in_changes_between_members_as_percent_of_their_mean_size": 9.5}}}]}